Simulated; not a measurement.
{"formula": "Er2Co2Al", "space_group": "Immm", "property": "phonon-limited electrical resistivity", "method": {"name": "An attempt at harmonic phonons and their coupling to each spin's electrons by linear response in PBEsol, without spin–orbit coupling", "program": "our DFT code", "known_error": "It leaves out magnons and disorder of the spins, and in our tests it gave 0.24 to 0.79 times the measured resistivities of seven magnets that are ordered at 300 K, and Fe's current a polarisation of 21%, against 77% measured in a film (arXiv:2412.20531), but no crystal in those tests has 4f moments."}, "notes": ["It's in PBEsol since we don't run r²SCAN's linear response on magnets.", "The remaining notes are on the crystal's structure and ground state.", "Er is calculated as trivalent, with its 4f electrons held in the core, so their moment and levels are left out. Its PAW file is pslibrary's, regenerated with an added f projector that was set by agreement with VASP.", "r²SCAN puts the magnetic metals Cr, Fe and Co too low in energy beside many of their compounds, so one that has been made can seem unstable, most of all where that element is among its competing phases.", "r²SCAN can give a metal moments that are too large, or that the real one lacks, and can choose the wrong order."], "values": {"resistivity_300K_microohm_cm": null}, "structure": {"cell": {"a": 4.087, "b": 5.299, "c": 8.328}, "sites": [["Er", "4i", 0, 0, 0.2945], ["Co", "4g", 0, 0.2858, 0], ["Al", "2b", 0, 0.5, 0.5]], "relaxed_in": "r²SCAN", "starting_structure": "a calculated one from the Open Quantum Materials Database"}, "ground_state": {"method": "r²SCAN", "program": "our DFT code", "energy_above_hull_meV_per_atom": 5, "magnetic_order_without_4f_moments": "antiferromagnetic"}, "notes_on_the_results": {"notes": ["No value is given. PBEsol loses its moments, so the response would be of another state than the ground state's. Either state may be the real one."]}, "run_times": {"this_property": ["Our DFT code, PBEsol single point, 2 runs (10 atoms): 27 s (60 k-points, spin-polarised) and 38 s (528 k-points) on 4 vCPUs (Intel Xeon).", "Our DFT code, PBEsol single point (10 atoms, 528 k-points, spin-polarised): 27 s on 16 vCPUs (AMD EPYC).", "Our DFT code, PBEsol relaxation (10 atoms, 245 k-points, 10 steps): 33 s on 16 vCPUs (AMD EPYC).", "Together these used 20 vCPU-minutes."]}}